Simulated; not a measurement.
{"formula": "Sr2AgAuBi2", "space_group": "P-6m2", "property": "optical response and colour of a metal", "method": {"name": "r²SCAN+rVV10", "program": "dft", "known_error": "In our tests on 21 metals, its reflectance near 633 nm missed the measured one by 4 percentage points in the median, but by 19 to 28 in copper, TiN and AuAl₂, and in an earlier test by 38 in VN."}, "notes": ["The spectrum is that of independent particles, without local fields or spin–orbit coupling. The free electrons' damping isn't calculated, but taken as 0.1 eV. The transitions between bands are smeared by 0.1 eV, and their lifetimes, which would smooth peaks and dips, are left out.", "A reflectance is a flat surface's at normal incidence, and the colour is that of its mirror reflection in daylight. They and ε are means over polarisations. The film is free-standing and has that mean ε, and the sunlight is AM1.5G. The sphere is far smaller than the wavelength, and a value for a range is a mean over photon energy."], "caution": "Some of these results are doubtful; see the notes after them.", "structure": {"cell": {"a": 4.852, "c": 8.656}, "sites": [["Sr", "2g", 0, 0, 0.2511], ["Ag", "1c", "1/3", "2/3", 0], ["Au", "1f", "2/3", "1/3", 0.5], ["Bi", "1d", "1/3", "2/3", 0.5], ["Bi", "1e", "2/3", "1/3", 0]], "relaxed_in": "r²SCAN+rVV10", "starting_structure": "a calculated one from the Open Quantum Materials Database"}, "values": {"unscreened_plasma_energy_of_free_electrons_eV": null, "polarisation_of_plasmon_and_onset": "none, as they are those of the mean ε", "lowest_plasmon_eV": null, "interband_onset_eV": null, "reflectance_percent": {"450 nm": 55, "550 nm": 56, "633 nm": 53, "650 nm": 51}, "permittivity_at_633_nm": {"ε1": 28, "ε2": 22}, "interband_ε2": {"0.5 eV": 6.4, "0.75 eV": 10, "1 eV": 9.8, "1.25 eV": 7.7, "1.5 eV": 7.2, "2 eV": 27, "3 eV": 12, "5 eV": 6.3}, "colour_CIELAB": {"L*": 80, "a*": -2, "b*": 1, "C*": 2}, "sunlight_absorbed_by_an_opaque_piece_percent": 53, "daylight_through_a_10_nm_film_percent": 15, "width_of_hyperbolic_range_eV": 0.0, "absorption_of_a_small_sphere_in_water_um2_per_um3": {"400 to 700 nm": 13, "700 to 1350 nm": 2.1}, "mean_interband_ε2_from_800_to_2500_nm": 8.6}, "ground_state": {"method": "r²SCAN+rVV10", "program": "dft", "energy_above_hull_meV_per_atom": 1, "magnetic_order": "none"}, "notes_on_the_results": {"notes": ["In this method it is a semimetal, whose few free carriers depend on how the Fermi level is smeared. Their plasma energy comes out about 0.9 eV (1.1 across c and 0.4 along c), which is too rough to count as a value, and the plasmon gets none either.", "Up to 8 eV, the mean ε₂ of the transitions between bands has local peaks of 11 at 0.9 eV and 31 at 2.2 eV. It is already over 1 at 0.3 eV, the lowest energy that is looked at, so no onset is given.", "At 633 nm, depending on the polarisation, it reflects 51% across c and 56% along c, a contrast of 4 points by the unrounded values.", "The absorption of a small sphere of it in water has no strong, clear peak between 0.5 and 5 eV, but rises to 68 μm² per μm³ by 5 eV. The sphere's plasmon needs ε₁ near −3.5 and a small ε₂.", "From 3.83 eV to 6.70 eV, ε₁ is negative for one polarisation and positive for another, and that is the widest of several such stretches. But to count as hyperbolic it has to be larger in size than ε₂ in both, and no such range is 0.05 eV wide. Within that stretch it comes nearest at 4.28 eV, where ε is −3.3 + 7.7i across c and 2.0 + 3.8i along c."]}, "run_times": {"this_property": ["r²SCAN+rVV10 single point with independent-particle optics (6 atoms, 405 k-points, 104 bands, k·p interpolation between the k-points): 57 s on 4 vCPUs (AMD EPYC)."]}}